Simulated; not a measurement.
{"formula": "Y12Cu5Bi", "space_group": "Immm", "property": "magnetic ground state among collinear orders", "method": {"name": "r²SCAN", "program": "dft", "known_error": "On metals with no moment on V to Ni or in an f shell in our tests, it told rightly whether a magnet has a net moment or is an antiferromagnet in 4 of 7, gave moments to 7 of 18 that have no magnetic order, and made weak magnets' moments several times too large. Its competing phases and elements may have used any of our builds. Put on one zero, their energies agreed within 0.13 meV per atom in nine of ten, but about one magnetic run in fifty ended in another state."}, "notes": ["The moments are spins alone, and a site's is that within a sphere whose radius is about 0.4 of its atom's shortest bond.", "A label such as Y2 counts that element's sites, in the structure's order.", "The values with spin–orbit coupling rest on a further run, with no atom moved and the spins started along c. All the others leave it out.", "This is the lowest state found from eight collinear starts."], "caution": "Some of these results are doubtful; see the notes after them.", "values": {"magnetic_order": "ferromagnetic", "kind_of_order_is_decided_in_this_method": false, "net_moment_μB_per_formula_unit": 0.92, "magnetisation_T": 0.023, "site_moments_μB": {"Y2": 0.03}, "spin_polarisation_at_fermi_level_percent": -2, "with_spin_orbit": {"net_spin_moment_μB_per_formula_unit": 1.27}, "without_it_on_the_same_k_points": {"net_spin_moment_μB_per_formula_unit": 1.26}}, "structure": {"cell": {"a": 9.478, "b": 9.717, "c": 10.274}, "sites": [["Y", "8l", 0, 0.1944, 0.2153], ["Y", "8m", 0.3072, 0, 0.3178], ["Y", "8n", 0.286, 0.1788, 0], ["Cu", "2a", 0, 0, 0], ["Cu", "4g", 0, 0.3636, 0], ["Cu", "4j", 0.5, 0, 0.1192], ["Bi", "2c", 0.5, 0.5, 0]], "relaxed_in": "r²SCAN", "starting_structure": "a calculated one from the Alexandria database"}, "ground_state": {"method": "r²SCAN", "program": "dft", "energy_above_hull_meV_per_atom": 21}, "notes_on_the_results": {"notes": ["Its moments are too faint for the states to be ranked, so the kind of order isn't decided.", "The polarisation is averaged over about 0.1 eV, and is negative since it favours the minority spin.", "DFT often gives a metal weak moments that the real one lacks, so this one's may not be real.", "Its states at the Fermi level have no value with spin–orbit coupling, since the ground state and the further runs with it and without it don't all have the same net moment, which may or may not be the coupling's doing."]}}